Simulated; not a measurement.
{"formula": "LaAu3F12", "space_group": "R-3c", "property": "Mössbauer parameters", "of": {"nucleus": "197Au"}, "method": {"name": "r²SCAN", "program": "dft", "known_error": "Those of linear gold(I) were 11 to 38% too small, and those of square-planar gold(III) up to 1.9 mm/s off, most of all where the measured one is near zero."}, "notes": ["Spin–orbit coupling is left out, which can move the gradients at and beside Au. In our tests it moved some heavy elements' by next to nothing, and Bi's in Bi₂Se₃ by over half.", "The remaining notes are on the crystal's structure and ground state.", "In our tests on compounds of Rh, Ir, Pd, Pt or Au with oxygen or a halogen, the gap in r²SCAN was typically 30 to 50% narrower than HSE06's, which may itself be too wide.", "With spin–orbit coupling a gap in r²SCAN is usually too narrow, so it needn't be nearer the real one than the gap without."], "caution": "The crystal's structure or ground state is in some doubt; see the notes after the results.", "values": {"sites": {"Au": {"isomer_shift_mm_per_s": null, "quadrupole_splitting_mm_per_s": -2.07, "Vzz_1e21_V_per_m2": -19.4, "asymmetry": 0.14, "Vzz_axis": "at 90° to its shortest bond (to F)"}}}, "structure": {"cell": {"a": 10.636, "c": 16.287}, "sites": [["La", "6a", 0, 0, 0.25], ["Au", "18e", 0.4118, 0, 0.25], ["F", "18e", 0.2283, 0, 0.25], ["F", "18e", 0.5909, 0, 0.25], ["F", "36f", 0.0146, 0.1629, 0.8614]], "relaxed_in": "r²SCAN", "starting_structure": "a calculated one from the Open Quantum Materials Database"}, "ground_state": {"method": "r²SCAN", "program": "dft", "energy_above_hull_meV_per_atom": 0, "magnetic_order": "none"}, "notes_on_the_results": {"notes": ["The parameters are for atoms at rest. Velocities are for the γ ray of 77.3 keV. The splitting has the sign of eQVzz, for the ground level's tabulated quadrupole moment Q of +547 mb (Stone, IAEA, INDC(NDS)-0833, 2021).", "At Au the isomer shift comes out as −0.63 mm/s.", "By Löwdin's projections in the DFT code, Au's d orbitals hold 8.80 electrons, and dxy + dx²−y² − (dxz + dyz)/2 − dz² is −0.91, with z along the axis of Vzz. These counts move charge from anions to cations, so they compare only between sites with like neighbours, and to about 0.03 electron. A positive imbalance makes Vzz more positive, but uneven p orbitals, which aren't counted, often outweigh it.", "The isomer shift is against a source in Pt, from the density at the nucleus by a straight line that is fitted to the measured shifts of 12 sites. It misses those by nearly a fifth of their range, so the shift isn't given as a value.", "The remaining notes are on the crystal's structure and ground state.", "The crystal's relaxation moved far from the starting structure.", "The ground state's band edges weren't searched for again with spin–orbit coupling, so its gap with that may be too wide."]}, "run_times": {"this_property": ["r²SCAN single point with electric field gradients (32 atoms, 80 k-points): 37 s on 4 vCPUs (Intel Xeon).", "r²SCAN single point (32 atoms, 80 k-points): 16 s on 16 vCPUs (AMD EPYC).", "Together these used 6.7 vCPU-minutes."]}}